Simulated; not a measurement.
{"formula": "C10H14N2O4", "space_group": "P-1", "property": "relaxed structure and formation energy", "method": {"name": "r²SCAN+rVV10", "program": "dft", "known_error": "On molecular and organic crystals with hydrogen in our tests, none with a Hubbard U, it put 14 formation energies 0.1 eV per atom below their measured enthalpies, and made volumes 5% too small, on average. Its competing phases and elements may have used any of our builds. Put on one zero, their energies agreed within 0.13 meV per atom in nine of ten, but about one magnetic run in fifty ended in another state."}, "notes": ["The hull is built from a list of measured and predicted phases of these elements, in the same method. Most of those were relaxed by a learned potential and then loosely by DFT, which in a few left the potential's cell as it was.", "The formation energy leaves out zero-point energy, which matters with so much hydrogen, and in our tests those of compounds rich in N–H bonds lay 0.06 to 0.19 eV per atom below their measured enthalpies.", "The cohesive energy is relative to free atoms, and not to free molecules.", "An organic compound can lie far above the hull and still keep, since its bonds change only over high barriers.", "The groups are judged by their atoms' distances, and leave out bonds to metals.", "A label such as C1 counts that element's sites, in the structure's order.", "The formation energy is relative to graphite, H₂ molecules, O₂ molecules and N₂ molecules."], "caution": "Some of these results are doubtful; see the notes after them.", "values": {"formation_energy_eV_per_atom": -0.332, "energy_above_hull_meV_per_atom": 196, "cohesive_energy_eV_per_atom": 4.69, "band_gap_eV": 1.42, "gap_is_direct": false, "least_direct_gap_eV": 1.51, "density_g_per_cm3": 1.57, "volume_Å3_per_atom": 7.99, "magnetic_order": "none", "covalent_groups_of_non_metals_per_formula_unit": {"C10H14N2O4": 1}, "dimensions_of_bonding": 0, "is_polar": false, "nearest_neighbours_Å": {"H–O": 0.99, "H–N": 1.02, "C–H": 1.08, "C–O": 1.26, "C–N": 1.32}, "neighbours": {"C1 and C2": "1 H at 1.08 Å and 2 C at 1.39 Å (C–C–C 119 to 122°)", "C3 and C7": "1 N at 1.32 Å and 2 C at 1.39 to 1.51 Å", "C4 and C5": "1 O at 1.26 Å and 2 C at 1.39 to 1.51 Å", "C6 and C10": "2 H at 1.09 to 1.10 Å (108 to 109° apart), 1 N at 1.45 Å and 1 C at 1.52 Å (N–C–C 112°)", "C8 and C9": "2 H at 1.09 to 1.10 Å (107° apart), 1 O at 1.42 Å and 1 C at 1.52 Å (O–C–C 113°)", "H1, H2, H3, H5, H6, H7, H8, H11, H13 and H14": "1 C at 1.08 to 1.10 Å", "H4 and H10": "1 O at 0.99 Å, facing 1 O at 1.68 to 1.70 Å (O–H···O 169 to 174°)", "H9 and H12": "1 N at 1.02 Å, facing 1 O at 2.02 to 2.05 Å (N–H···O 154 to 155°)", "O1 and O4": "1 H at 0.99 Å and 1 C at 1.42 Å", "O2 and O3": "1 C at 1.26 Å", "N1 and N2": "1 H at 1.02 Å and 2 C at 1.32 to 1.45 Å (C–N–C 124°)"}, "lowest_mixture_of_other_formulas": [{"formula": "NH3·H2O", "space_group": "Pbca", "share_of_atoms": 0.467, "formation_energy_eV_per_atom": -0.675}, {"formula": "C", "share_of_atoms": 0.333}, {"formula": "H2O", "space_group": "R-3", "share_of_atoms": 0.2, "formation_energy_eV_per_atom": -1.067, "structure_is_from": "the Materials Project"}], "energy_above_that_mixture_meV_per_atom": 196}, "structure": {"cell": {"a": 5.109, "b": 9.676, "c": 10.401, "alpha": 74.38, "beta": 75.9, "gamma": 83.26}, "sites": [["C", "2i", 0.0274, 0.2776, 0.4164], ["C", "2i", 0.0835, 0.8121, 0.2874], ["C", "2i", 0.0919, 0.2965, 0.6412], ["C", "2i", 0.1489, 0.8318, 0.5153], ["C", "2i", 0.1541, 0.3441, 0.4866], ["C", "2i", 0.1828, 0.3451, 0.8457], ["C", "2i", 0.205, 0.8767, 0.3606], ["C", "2i", 0.3013, 0.4631, 0.8807], ["C", "2i", 0.4066, 0.816, 0.8715], ["C", "2i", 0.4548, 0.0448, 0.1591], ["H", "2i", 0.0328, 0.6572, 0.1074], ["H", "2i", 0.0681, 0.3116, 0.3057], ["H", "2i", 0.1248, 0.8453, 0.1769], ["H", "2i", 0.1645, 0.86, 0.7465], ["H", "2i", 0.2092, 0.5681, 0.8364], ["H", "2i", 0.249, 0.4467, 0.9918], ["H", "2i", 0.2799, 0.2411, 0.8874], ["H", "2i", 0.2729, 0.0662, 0.1175], ["H", "2i", 0.3444, 0.4416, 0.6319], ["H", "2i", 0.3643, 0.5029, 0.2605], ["H", "2i", 0.3893, 0.7626, 0.9799], ["H", "2i", 0.4528, 0.0148, 0.3722], ["H", "2i", 0.4069, 0.0306, 0.8904], ["H", "2i", 0.4676, 0.2564, 0.1866], ["O", "2i", 0.1426, 0.8374, 0.8467], ["O", "2i", 0.2639, 0.8981, 0.5727], ["O", "2i", 0.3154, 0.4427, 0.4314], ["O", "2i", 0.4133, 0.5382, 0.16], ["N", "2i", 0.2165, 0.3673, 0.6987], ["N", "2i", 0.3754, 0.9802, 0.3052]], "relaxed_in": "r²SCAN+rVV10", "before_relaxation": {"source": "a measured one from the Crystallography Open Database", "space_group": "P-1", "cell": {"a": 5.231, "b": 9.857, "c": 10.517, "alpha": 74.67, "beta": 76.63, "gamma": 85.42}, "sites": [["C", "2i", 0.0298, 0.2772, 0.4148], ["C", "2i", 0.0822, 0.8096, 0.2915], ["C", "2i", 0.0931, 0.2977, 0.6374], ["C", "2i", 0.147, 0.8312, 0.5173], ["C", "2i", 0.1557, 0.3436, 0.4841], ["C", "2i", 0.1808, 0.3465, 0.8406], ["C", "2i", 0.2018, 0.8759, 0.3641], ["C", "2i", 0.3031, 0.461, 0.8767], ["C", "2i", 0.4084, 0.8229, 0.8691], ["C", "2i", 0.4466, 0.0405, 0.1634], ["H", "2i", 0.002, 0.645, 0.125], ["H", "2i", 0.054, 0.311, 0.315], ["H", "2i", 0.118, 0.839, 0.199], ["H", "2i", 0.164, 0.86, 0.768], ["H", "2i", 0.243, 0.548, 0.838], ["H", "2i", 0.253, 0.441, 0.979], ["H", "2i", 0.256, 0.269, 0.877], ["H", "2i", 0.295, 0.06, 0.133], ["H", "2i", 0.309, 0.431, 0.642], ["H", "2i", 0.37, 0.519, 0.232], ["H", "2i", 0.389, 0.781, 0.965], ["H", "2i", 0.424, 0.008, 0.364], ["H", "2i", 0.43, 0.02, 0.877], ["H", "2i", 0.497, 0.237, 0.18], ["O", "2i", 0.1497, 0.8442, 0.8475], ["O", "2i", 0.263, 0.8984, 0.573], ["O", "2i", 0.3155, 0.4418, 0.4304], ["O", "2i", 0.4191, 0.5434, 0.1582], ["N", "2i", 0.2168, 0.3679, 0.6947], ["N", "2i", 0.3706, 0.9781, 0.3088]]}}, "measured": ["Measured at 173 K: a = 5.231 Å, b = 9.857 Å, c = 10.517 Å, α = 74.67°, β = 76.63° and γ = 85.42° (Chemical Communications, 2005; COD 7100462). The relaxed volume is 5.7% smaller. In the measured cell, the relaxed fractional coordinates put every atom but H within 0.09 Å of its measured place, and every H within 0.30 Å. A measured place of H is often rough, above all where it was found with X-rays, which hardly see H and put it too near the atom that it is bonded to."], "notes_on_the_results": {"notes": ["DFT reaches this structure both by itself and after a learned potential has taken the relaxation's first steps. No distortion of lower symmetry was looked for, except any that an order of spins or orbitals brings, so the crystal may be unstable against one.", "Its volume ends 6% smaller than in the measured structure from which it began. The calculation leaves out thermal and zero-point expansion.", "The strongest bonds, judged by their lengths, form separate C₁₀H₁₄O₄N₂ groups, and the shortest contact between those is H–O at 1.68 Å. Between atoms other than H it is O–O at 2.66 Å.", "Another structure of this formula, in space group P2_1/c, made of separate C₅H₇O₂N molecules, lies 63 meV per atom below the crystal. That structure has a formation energy of −0.395 eV per atom and 8.3 Å³ per atom, and is listed with 60 atoms in its primitive cell. On its own mesh of k-points, that structure's gap is 4.4 eV in r²SCAN+rVV10.", "No moments survive from a start with parallel spins.", "The band gap is indirect, from the zone-boundary point k = (0.5, 0, 0) to Γ. The least direct gap lies at the zone-boundary point k = (0.5, 0, 0). Here k is in the reciprocal axes of the conventional cell.", "In our tests on crystals of molecules, so narrow a gap in r²SCAN+rVV10 was typically 25 to 40% narrower than HSE06's, which may itself be too narrow."]}, "run_times": {"relaxation_and_ground_state": ["The learned potential PET-MAD, first guess at the structure, which DFT may not use (60 atoms): 43 s on 4 vCPUs (AMD EPYC).", "r²SCAN+rVV10 single point, 2 runs (60 atoms, 20 k-points, spin-polarised): 15 to 17 s each on 16 vCPUs (Intel Xeon).", "r²SCAN+rVV10 relaxation, 5 runs (60 atoms): from 13 s (20 k-points, 2 steps) to 31 s (96 k-points, 2 steps) on 16 vCPUs (Intel Xeon), summing to 2.0 min.", "r²SCAN+rVV10 single point with band energies, 2 runs (60 atoms, 20 k-points): 18 s (bands at 29 k-points) and 50 s (bands at 91 k-points) on 16 vCPUs (Intel Xeon).", "Together these used 61 vCPU-minutes."]}}